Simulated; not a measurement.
{"formula": "Rb2PrTmS4", "space_group": "P2/m", "property": "effective masses", "method": {"name": "r²SCAN+rVV10 without spin–orbit coupling or phonons, as the bare bands' conductivity masses, averaged over each edge's carriers at 300 K", "program": "Our DFT code and BoltzTraP2 26.3.1", "known_error": "We have no test with 4f electrons in the core, and in our tests against HSE06 with spin–orbit coupling, r²SCAN's mean masses were 8% off for the electrons of 12 semiconductors and 13% off for the holes of nine, which were mostly too light."}, "notes": ["A carrier's mass is the harmonic mean over directions.", "The distance to the next band is the least at one k-point, among the states within 0.1 eV of the edge.", "Real 4f levels, which are left out, can lie within the gap, and then take the place of a band edge.", "The remaining notes are on the crystal's structure and ground state.", "Pr and Tm are calculated as trivalent, with their 4f electrons held in the core, so those moments and levels are left out. Their PAW files are pslibrary's, regenerated with an added f projector that was set by agreement with VASP.", "Tm's empty 4f level may really lie below the conduction band, and narrow the gap.", "The gap in r²SCAN+rVV10 is usually too narrow, unless a real 4f level lies inside it."], "structure": {"cell": {"a": 7.119, "b": 4.104, "c": 7.981, "beta": 107.24}, "sites": [["Rb", "1a", 0, 0, 0], ["Rb", "1e", 0.5, 0.5, 0], ["Pr", "1f", 0, 0.5, 0.5], ["Tm", "1g", 0.5, 0, 0.5], ["S", "2m", 0.2462, 0, 0.6987], ["S", "2n", 0.2813, 0.5, 0.3067]], "relaxed_in": "r²SCAN+rVV10", "starting_structure": "a calculated one from the Alexandria database"}, "values": {"electron_mass_mₑ": 0.57, "electron_masses_by_direction_mₑ": {"along b": 0.44, "at 8° from the normal to the bc plane": 0.59, "at 8° from c": 0.8}, "electron_density_of_states_mass_mₑ": 0.98, "effective_density_of_conduction_states_at_300_K_per_cm3": 2.4e+19, "conduction_bottom_at": "Γ", "distance_to_the_next_conduction_band_eV": 0.03, "hole_mass_mₑ": 0.91, "hole_masses_by_direction_mₑ": {"along a": 0.64, "along b": 0.67, "normal to the ab plane": 3.9}, "hole_density_of_states_mass_mₑ": 1.6, "effective_density_of_valence_states_at_300_K_per_cm3": 5.2e+19, "valence_top_at": "Γ", "distance_to_the_next_valence_band_eV": 0.0}, "ground_state": {"method": "r²SCAN+rVV10", "program": "our DFT code", "energy_above_hull_meV_per_atom": 14, "magnetic_order_without_4f_moments": "none"}, "run_times": {"this_property": ["Our DFT code, r²SCAN+rVV10 single point with band energies, 5 runs (8 atoms, 48 k-points): from 8 s (bands at 263 k-points) to 21 s (bands at 320 k-points) on 16 vCPUs, summing to 71 s.", "BoltzTraP2, band interpolation and Boltzmann transport (8 atoms, 5 bands, 589 irreducible k-points): 8 s on 4 vCPUs (AMD EPYC).", "Together these used 19 vCPU-minutes."]}}